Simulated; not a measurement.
{"formula": "AgNO2", "space_group": "C2", "property": "refractive index and optical absorption", "method": {"name": "r²SCAN+rVV10 by independent particles, moved to HSE06's gap, without excitons, local fields, phonons or spin–orbit coupling", "program": "dft", "known_error": "In our tests on 54 crystals with direct gaps over 1.2 eV, it missed the refractive index measured below the gap by 3% on average, while Abbe numbers were about a quarter too high, and absorption near the edge was often only half the measured."}, "notes": ["Local fields, which are strong in a molecule or a molecular ion, would lower the index most along its bonds, and can halve the birefringence.", "The onsets share the error of HSE06's gap. In our tests on 80 compounds of Cu or Ag, HSE06 missed the measured gap by 0.35 eV on average, and was usually too narrow.", "Coordinates of k are in the reciprocal axes of the conventional cell.", "The remaining notes are on the crystal's structure and ground state.", "r²SCAN+rVV10 puts Cu's and Ag's filled d levels too high, so such a compound's gap is typically 0.8 to 1.5 eV too narrow, and can close."], "values": {"refractive_index_at_long_wavelengths": 1.99, "electronic_permittivity": 3.96, "refractive_index_at_589_nm": 2.07, "refractive_index_at_589_nm_by_polarisation": {"at 7° from c": 1.81, "along b": 2.01, "nearly perpendicular to the bc plane": 2.35}, "birefringence_at_long_wavelengths": 0.47, "birefringence_at_589_nm": 0.548, "abbe_number": 15, "onset_of_direct_absorption_at_1_per_μm_eV": 3.32, "onset_above_band_gap_eV": 0.57, "onset_of_direct_absorption_at_10_per_μm_eV": 3.46, "direct_absorption_at_589_nm_per_μm": 0, "efficiency_of_an_ideal_solar_cell_0.5_μm_thick_by_direct_absorption_percent": 1.7}, "structure": {"cell": {"a": 6.805, "b": 5.087, "c": 3.124, "beta": 109.82}, "sites": [["Ag", "2a", 0, 0.0443, 0], ["N", "2a", 0, 0.6039, 0], ["O", "4c", 0.1583, 0.4714, 0.2092]], "relaxed_in": "r²SCAN+rVV10", "starting_structure": "a calculated one from the Materials Project"}, "ground_state": {"method": "r²SCAN+rVV10", "program": "dft", "energy_above_hull_meV_per_atom": 102, "magnetic_order": "none"}, "notes_on_the_results": {"notes": ["Every transition is moved up by 1.38 eV, which makes the least direct gap 3.32 eV, as in HSE06. The band gap in HSE06 is 2.75 eV, and without phonons nothing is absorbed between the two.", "The transition across r²SCAN+rVV10's least direct gap, at the zone-boundary point k = (1, 0, −0.5), is weak: its Kane energy 2|p|²/m is 0.20 eV, as a mean over polarisations. No transition at that point up to 3.0 eV higher has a mean Kane energy of 1 eV.", "Some polarisation reaches 1 per μm at 3.32 eV, and at 3.53 eV all of them do, a spread of 0.20 eV. The first polarisation lies at 5° from a and the last along b, 90° apart.", "Up to 10 eV, the mean ε₂, smoothed by 0.1 eV, has peaks of 4.0 at 6.1 eV, 5.7 at 6.9 eV and 2.1 at 9.0 eV.", "Sunlight (AM1.5G) offers 3.5 mA/cm² above the band gap of 2.75 eV, of which a film 500 nm thick on a mirror, with no reflection at its front, absorbs 0.8 by direct transitions. With only the radiative loss of a perfect absorber with that gap, a film's efficiency would be 1.7%. With so indirect a gap a real film also absorbs with a phonon's help, as silicon does, and could be far more efficient.", "The remaining notes are on the crystal's structure and ground state.", "The crystal's relaxation began in space group C2 with 8 atoms in the primitive cell, and ended within 0.03 Å of a smaller cell in that group."]}, "run_times": {"this_property": ["HSE06 single point with band energies (4 atoms, 288 k-points, bands at 1 k-point): 11 s on 16 vCPUs (AMD EPYC).", "r²SCAN+rVV10 single point with independent-particle optics (4 atoms, 324 k-points, 31 bands, k·p interpolation between the k-points): 22 s on 4 vCPUs (AMD EPYC).", "r²SCAN+rVV10 single point with independent-particle optics (4 atoms, 324 k-points, 1 k-point for the optics, 7 empty bands): 9 s on 4 vCPUs (AMD EPYC).", "Together these used 5.0 vCPU-minutes."]}}